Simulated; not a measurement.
{"formula": "Ti3SiN", "space_group": "Cmcm", "property": "pair of antisites", "of": {"defect": "Si and Ti on each other's sites", "charge": 0}, "method": {"name": "r²SCAN supercell, relaxed in a fixed cell", "program": "dft", "known_error": "It wasn't checked against measurement; in our tests larger cells changed it by up to 0.52 eV, and may change it by more where the two atoms aren't neighbours or leave their sites."}, "notes": ["Two nearby atoms of unlike elements, from among Si and Ti, were exchanged in a supercell of 60 atoms that repeats every 9.4 Å, and all atoms were relaxed in the fixed cell.", "An element's sites are numbered in the order in which the structure lists them."], "values": {"energy_to_exchange_two_nearby_atoms_eV": 5.31}, "structure": {"cell": {"a": 3.123, "b": 10.369, "c": 8.037}, "sites": [["Ti", "4c", 0, 0.0503, 0.25], ["Ti", "8f", 0, 0.37, 0.0483], ["Si", "4c", 0, 0.7458, 0.25], ["N", "4a", 0, 0, 0]], "relaxed_in": "r²SCAN", "starting_structure": "a calculated one, made by putting other elements into a structure from the Materials Project or the Crystallography Open Database and relaxing it with the learned potential PET-OMat"}, "ground_state": {"method": "r²SCAN", "program": "dft", "energy_above_hull_meV_per_atom": 0, "magnetic_order": "none"}, "notes_on_the_results": {"notes": ["The cheapest pair is Si–Ti1 (2.56 Å), whose exchange takes 5.31 eV.", "The mean distance to the atoms that were nearest to each site goes from 2.61 to 2.67 Å with Ti on Si's site (1 Si and 7 Ti, which end at 2.56 to 2.79 Å) and from 2.08 to 2.08 Å with Si on Ti1's site (2 N). The only distance that shortens by 0.4 Å or more, to under 3.6 Å, is Si–Ti, from 3.12 to 2.69 Å.", "A learned potential (PET-OMat) gave DFT its first guesses, and found no other low minimum by pushing the atoms around this pair, leaving aside any in which it goes back. Also relaxed: Si–Ti2 (2.68 Å), 0.52 eV higher; Si–Ti2 (2.59 Å), 0.60 eV higher. That comparison is only on the relaxation's coarser k-points."]}, "run_times": {"this_property": ["The learned potential PET-OMat, relaxations of a supercell with an antisite pair (60 atoms, 3 defect positions): 25 s on 16 vCPUs (Intel Xeon).", "r²SCAN relaxation in a fixed cell, 4 runs (60 atoms, 3×3×3 k-mesh): from 54 s (4 steps) to 1.9 min (6 steps) on 16 vCPUs (Intel Xeon), summing to 5.3 min.", "r²SCAN single point, 8 runs: from 11 s (10 atoms, 1,080 k-points) to 4.3 min (60 atoms, 3×3×3 k-mesh, spin-polarised) on 16 vCPUs (Intel Xeon), summing to 20 min.", "r²SCAN single point (10 atoms, 162 k-points): 13 s on 4 vCPUs (Intel Xeon).", "Together these used 7.0 vCPU-hours.", "Its runs, timed or not, include those on the perfect crystal."]}}